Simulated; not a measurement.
{"material": "amorphous SiO₂/largely crystalline HfO₂ with an oxide layer of 50% Ag and 50% Ge", "family": "dipole layers between amorphous silica and largely crystalline hafnia", "design": {"dopant": "Ag", "codopant": "Ge", "share": 50}, "added_cations_1e14_per_cm2": {"Ag": 3.63, "Ge": 3.63}, "method": "Learned potentials made this structure. NEP89 quenched the two films, and PET-MAD relaxed them, and then, with every mass set to 25 u, melted the middle of the stack at 5000 K, held it at 3200 K for 4.5 ps, cooled it to 1400 K in 9 ps and then to 100 K, and relaxed it. r²SCAN at 500 eV (PAW, Γ point, dipole correction) then relaxed it for up to 12 steps, towards 0.12 eV/Å. Atoms tagged 0 stayed where the potentials put them, and those tagged 2 moved as one body. The undoped stacks' and crystalline oxides' values were calculated beforehand in the DFT code, with the same PAW files. A threshold shift is the vacuum step of a blank, which is the same stack with a layer of HfO₂, less this stack's.", "check_against_measurements": "This method missed its check: for six elements, differences between mean shifts were 0.32 V off, where 0.25 was allowed and predicting no change gives 0.44. That supports a large change's direction, and not its size. The other quantities are unchecked. No measured shift was compared for Ag. No measured shift was compared for Ge.", "limits": "There is no silicon channel, gate metal or fixed charge, and the layer was put at the interface by hand. The potentials have no explicit long-range electrostatics. PET-MAD's energies favour large dipoles more than r²SCAN's do, so it probably exaggerates differences between layers. The slab's free faces can set its gap. The melt's height is fixed by an assumed volume for each oxide, which the added thickness mostly repeats.", "note": "This is one small glass. Its step scatters from glass to glass by 0.6 to 1.2 V, depending on the layer, so only the mean of many is a prediction. A state's shares are as the DFT code divides it among the atoms, and another division would give other shares.", "zero_of_the_shifts": "The blank only adds HfO₂ to HfO₂, which should shift nothing, yet its vacuum step lies 0.26 ± 0.05 V from that of the stack with no layer, for an unknown cause. So the zero of these shifts is unsure by about that much, and those from the blank were mostly more negative than the measured ones.", "threshold_shift_of_all_cells_V": {"mean": -0.768, "standard_error": 0.079, "cells": 123, "mean_from_the_stack_with_no_layer": -0.512}, "r2SCAN": {"vacuum_step_hafnia_less_silica_eV": -2.164, "slab_gap_eV": 1.524, "highest_filled_state_shares": {"O": 0.56, "Si": 0.03, "Hf": 0.0, "Ag": 0.41, "Ge": 0.0}, "lowest_empty_state_shares": {"O": 0.45, "Si": 0.02, "Hf": 0.16, "Ag": 0.3, "Ge": 0.06}, "threshold_shift_V": 0.898, "largest_force_left_eV_per_angstrom": 0.049, "dopants": {"Ag": {"effective_coordination_number": 2.7, "oxygen_bond_angstrom": 2.187, "share_of_its_oxygens_on_Si": 0.67, "share_of_its_oxygens_on_Hf": 0.44}, "Ge": {"effective_coordination_number": 4.16, "oxygen_bond_angstrom": 1.777, "share_of_its_oxygens_on_Si": 0.13, "share_of_its_oxygens_on_Hf": 0.8}}, "Si_O_Si_bridges": 44, "oxygens_on_one_Si": 8, "O_O_bonds": 0}, "structure_from_the_learned_potentials": {"cell_angstrom": [10.5, 10.5, 29.0], "elements": "O O Si O O O O O O Si Si O Si Si Si O O O Si O O O Si O O O Si Si O O Si O O O Si O Si O O Si O O O O O Si O Si O Si Si O O Si Si Si O O O O O Si O O O O Si Si O O O O Hf O O Hf Hf O O Hf O O O Hf O O O O O O O O O Hf O O O Hf Hf O O Hf O Hf O O Hf O Hf O Hf O O O Hf O Hf Hf O O O O O Hf Hf O Hf Hf Hf Hf O O O O O O Hf O O O O Hf O O Ag Ge Ge Ag O Ge O O O O Ag O Ge O O O Ag O", "tags": "011110111000001011111011111000010110111000100010011000110110111011010101211221211111222112112222112221111222212121111222221121121111112211222222111111111111111111", "positions_angstrom": [[4.499, 5.243, 8.226], [2.065, 2.786, 9.908], [7.667, 2.018, 13.145], [7.888, 5.911, 14.125], [3.116, 9.009, 12.708], [5.368, 9.921, 8.056], [7.371, 3.589, 13.309], [10.325, 0.094, 10.806], [10.416, 6.209, 10.26], [0.792, 3.009, 8.877], [7.914, 2.068, 6.602], [8.447, 5.785, 8.736], [2.76, 0.124, 5.862], [0.438, 2.083, 6.092], [8.808, 6.082, 10.275], [2.792, 8.955, 5.449], [1.854, 5.908, 12.059], [7.927, 7.404, 10.509], [1.362, 6.708, 10.716], [8.508, 5.093, 11.541], [0.77, 9.787, 13.178], [0.823, 3.657, 5.707], [3.518, 9.943, 11.384], [6.034, 1.237, 10.027], [9.376, 8.488, 12.283], [8.662, 1.842, 11.902], [2.221, 2.345, 11.477], [3.788, 9.513, 8.25], [1.086, 4.467, 8.158], [6.609, 2.054, 5.597], [2.963, 7.455, 6.279], [5.013, 7.326, 9.86], [4.731, 3.863, 5.972], [6.321, 1.278, 12.658], [4.092, 6.078, 9.6], [4.02, 1.155, 5.444], [3.19, 5.03, 12.372], [1.156, 8.306, 11.001], [7.581, 9.92, 11.098], [8.201, 5.135, 7.279], [9.337, 1.757, 5.849], [6.716, 5.608, 6.71], [0.723, 2.178, 12.049], [8.079, 3.522, 7.306], [2.84, 0.066, 7.481], [6.01, 0.874, 8.472], [4.2, 5.178, 11.08], [5.057, 2.26, 6.13], [9.622, 5.495, 6.508], [10.02, 1.674, 11.104], [6.298, 0.348, 11.337], [3.342, 8.028, 7.756], [1.396, 0.926, 5.402], [5.08, 5.308, 6.697], [1.976, 8.987, 13.89], [8.462, 4.818, 13.152], [7.493, 1.018, 7.793], [2.992, 0.945, 11.665], [3.673, 5.48, 13.92], [1.676, 6.366, 6.296], [2.472, 6.398, 9.603], [7.866, 8.446, 11.724], [9.985, 2.648, 9.792], [4.261, 6.503, 5.899], [3.285, 9.636, 9.819], [9.957, 4.258, 13.626], [0.707, 5.04, 6.646], [0.137, 9.316, 11.758], [0.707, 1.94, 7.674], [2.914, 3.436, 12.445], [5.08, 1.998, 7.743], [5.096, 9.844, 11.604], [9.09, 4.769, 22.059], [5.581, 10.287, 19.973], [3.363, 5.38, 17.597], [3.839, 2.182, 23.165], [7.339, 2.183, 23.167], [2.174, 2.274, 19.777], [5.588, 6.131, 23.54], [2.098, 9.056, 17.976], [2.064, 10.228, 19.848], [3.877, 2.966, 18.258], [8.937, 7.778, 19.845], [7.496, 1.741, 16.351], [0.335, 8.905, 21.783], [9.091, 3.326, 23.589], [3.838, 8.904, 21.78], [8.198, 1.411, 14.534], [5.711, 2.381, 20.026], [3.842, 6.183, 21.581], [7.298, 5.198, 18.005], [1.377, 4.469, 15.842], [7.333, 8.903, 21.782], [9.083, 10.017, 22.066], [7.336, 6.184, 21.581], [9.084, 0.883, 23.539], [2.107, 5.029, 19.944], [0.212, 6.736, 19.561], [5.586, 10.021, 22.069], [7.343, 3.654, 21.773], [2.088, 3.324, 23.583], [0.595, 1.116, 19.458], [1.097, 0.468, 17.446], [5.849, 3.603, 18.339], [9.132, 5.152, 19.956], [0.339, 6.185, 21.58], [5.591, 4.771, 22.058], [5.587, 0.886, 23.546], [0.335, 7.428, 23.169], [9.143, 10.451, 19.841], [3.837, 7.429, 23.169], [6.241, 3.283, 16.318], [9.082, 8.572, 23.594], [5.472, 5.055, 19.832], [9.152, 4.237, 18.134], [2.128, 7.587, 19.434], [7.142, 6.648, 19.412], [0.337, 2.181, 23.163], [2.086, 6.129, 23.536], [3.841, 3.653, 21.771], [2.087, 0.882, 23.536], [0.334, 0.934, 21.58], [5.384, 7.543, 19.255], [7.144, 0.918, 19.492], [7.333, 7.428, 23.17], [0.292, 5.503, 18.0], [2.035, 3.892, 18.354], [2.086, 10.016, 22.064], [2.609, 6.123, 15.616], [3.826, 6.388, 19.392], [5.885, 0.502, 15.534], [8.115, 0.086, 17.644], [7.83, 2.644, 18.477], [3.274, 1.803, 15.905], [3.844, 0.934, 21.582], [2.086, 8.572, 23.592], [4.026, 1.261, 19.538], [3.721, 10.393, 17.827], [7.334, 0.934, 21.583], [0.339, 3.654, 21.769], [5.584, 8.575, 23.598], [2.09, 4.768, 22.058], [9.087, 6.131, 23.538], [5.589, 3.328, 23.584], [6.36, 9.378, 14.355], [1.714, 0.973, 15.841], [4.58, 0.835, 16.597], [5.78, 4.872, 14.733], [7.724, 7.915, 17.754], [0.015, 3.566, 15.113], [2.248, 9.907, 15.244], [1.748, 7.488, 14.44], [2.894, 7.729, 16.8], [6.889, 8.053, 12.916], [5.138, 7.19, 12.052], [5.763, 1.374, 17.846], [8.886, 9.081, 18.436], [0.605, 1.913, 14.937], [0.158, 2.862, 18.478], [9.136, 3.407, 16.217], [7.781, 7.107, 15.793], [0.078, 8.547, 18.113]]}, "structure_after_r2SCAN": {"cell_angstrom": [10.5, 10.5, 29.0], "elements": "O O Si O O O O O O Si Si O Si Si Si O O O Si O O O Si O O O Si Si O O Si O O O Si O Si O O Si O O O O O Si O Si O Si Si O O Si Si Si O O O O O Si O O O O Si Si O O O O Hf O O Hf Hf O O Hf O O O Hf O O O O O O O O O Hf O O O Hf Hf O O Hf O Hf O O Hf O Hf O Hf O O O Hf O Hf Hf O O O O O Hf Hf O Hf Hf Hf Hf O O O O O O Hf O O O O Hf O O Ag Ge Ge Ag O Ge O O O O Ag O Ge O O O Ag O", "tags": "011110111000001011111011111000010110111000100010011000110110111011010101211221211111222112112222112221111222212121111222221121121111112211222222111111111111111111", "positions_angstrom": [[4.499, 5.243, 8.226], [2.081, 2.79, 9.876], [7.695, 2.317, 12.988], [8.261, 6.12, 14.186], [3.172, 9.149, 12.772], [5.368, 9.921, 8.056], [7.5, 3.907, 13.149], [10.334, 0.175, 10.743], [10.484, 6.453, 10.078], [0.792, 3.009, 8.877], [7.914, 2.068, 6.602], [8.447, 5.785, 8.736], [2.76, 0.124, 5.862], [0.438, 2.083, 6.092], [8.884, 6.339, 10.155], [2.792, 8.955, 5.449], [1.838, 6.01, 11.99], [8.058, 7.717, 10.32], [1.421, 6.847, 10.644], [8.595, 5.468, 11.492], [0.804, 9.949, 13.134], [0.823, 3.657, 5.707], [3.6, 10.017, 11.408], [6.006, 1.289, 10.007], [9.458, 8.585, 12.238], [8.655, 2.023, 11.758], [2.245, 2.397, 11.448], [3.788, 9.513, 8.25], [1.086, 4.467, 8.158], [6.609, 2.054, 5.597], [2.963, 7.455, 6.279], [5.117, 7.363, 9.805], [4.731, 3.863, 5.972], [6.308, 1.609, 12.567], [4.151, 6.166, 9.55], [4.02, 1.155, 5.444], [3.166, 5.126, 12.31], [1.266, 8.438, 11.006], [7.642, 10.14, 11.218], [8.201, 5.135, 7.279], [9.337, 1.757, 5.849], [6.716, 5.608, 6.71], [0.744, 2.21, 12.004], [8.079, 3.522, 7.306], [2.84, 0.066, 7.481], [6.01, 0.874, 8.472], [4.219, 5.272, 11.064], [5.057, 2.26, 6.13], [9.622, 5.495, 6.508], [10.036, 1.751, 11.051], [6.312, 0.522, 11.37], [3.342, 8.028, 7.756], [1.396, 0.926, 5.402], [5.08, 5.308, 6.697], [1.983, 9.147, 13.879], [8.644, 5.095, 13.061], [7.493, 1.018, 7.793], [3.054, 1.024, 11.653], [3.642, 5.606, 13.844], [1.676, 6.366, 6.296], [2.536, 6.486, 9.568], [7.955, 8.614, 11.655], [9.978, 2.733, 9.761], [4.261, 6.503, 5.899], [3.374, 9.667, 9.85], [10.15, 4.482, 13.404], [0.707, 5.04, 6.646], [0.204, 9.431, 11.711], [0.707, 1.94, 7.674], [2.885, 3.538, 12.395], [5.08, 1.998, 7.743], [5.173, 9.96, 11.698], [9.031, 5.343, 21.704], [5.539, 10.842, 19.632], [3.717, 5.562, 17.303], [3.78, 2.756, 22.81], [7.28, 2.757, 22.812], [2.101, 2.786, 19.511], [5.529, 6.706, 23.185], [2.063, 9.51, 17.683], [2.046, 10.757, 19.499], [3.683, 3.183, 17.748], [8.884, 8.316, 19.521], [7.498, 2.22, 16.087], [0.276, 9.48, 21.428], [9.032, 3.901, 23.234], [3.779, 9.479, 21.425], [8.279, 1.731, 14.355], [5.537, 2.941, 19.605], [3.784, 6.757, 21.226], [7.213, 5.761, 17.615], [1.482, 4.653, 15.791], [7.274, 9.478, 21.427], [9.024, 10.592, 21.712], [7.278, 6.759, 21.226], [9.025, 1.457, 23.184], [2.09, 5.575, 19.538], [0.142, 7.266, 19.201], [5.527, 10.595, 21.714], [7.284, 4.229, 21.418], [2.029, 3.898, 23.228], [0.513, 1.629, 19.126], [1.151, 1.028, 17.198], [5.592, 4.155, 17.897], [9.066, 5.694, 19.604], [0.28, 6.76, 21.225], [5.532, 5.345, 21.703], [5.528, 1.46, 23.191], [0.276, 8.002, 22.814], [9.103, 10.991, 19.542], [3.778, 8.003, 22.814], [6.214, 3.757, 15.965], [9.024, 9.147, 23.239], [5.429, 5.611, 19.478], [9.032, 4.798, 17.783], [2.025, 8.145, 19.224], [7.053, 7.179, 19.064], [0.278, 2.756, 22.808], [2.027, 6.703, 23.181], [3.782, 4.227, 21.416], [2.028, 1.457, 23.181], [0.276, 1.508, 21.225], [5.323, 8.105, 18.964], [7.071, 1.531, 19.159], [7.274, 8.003, 22.816], [0.185, 6.062, 17.612], [1.967, 4.264, 18.082], [2.027, 10.59, 21.709], [2.726, 6.302, 15.524], [3.752, 6.962, 18.921], [6.019, 0.758, 15.292], [8.125, 0.656, 17.376], [7.712, 3.234, 18.17], [3.402, 1.94, 15.327], [3.785, 1.508, 21.227], [2.027, 9.146, 23.237], [3.933, 1.684, 19.163], [3.742, 10.746, 17.486], [7.275, 1.509, 21.228], [0.28, 4.228, 21.414], [5.525, 9.15, 23.243], [2.031, 5.342, 21.703], [9.028, 6.705, 23.183], [5.53, 3.903, 23.229], [6.391, 9.56, 14.178], [1.797, 1.288, 15.569], [4.658, 1.132, 16.256], [5.959, 5.472, 14.427], [7.622, 8.52, 17.462], [0.109, 3.826, 14.931], [2.113, 10.051, 15.291], [1.771, 7.667, 14.473], [3.006, 7.886, 16.912], [7.001, 8.115, 12.837], [5.616, 6.829, 11.939], [5.738, 1.858, 17.48], [8.831, 9.627, 18.146], [0.659, 2.186, 14.676], [0.051, 3.399, 18.272], [9.19, 3.752, 15.97], [7.86, 7.601, 15.559], [0.028, 9.103, 17.775]]}, "run_times": ["melt and quench of 2 cells with the learned potential PET-MAD, 64 runs (162 atoms): 2,078 to 6,622 s each on 4 vCPUs (AMD EPYC, Intel Xeon).", "r²SCAN relaxation, 127 runs (162 atoms): 109 to 910 s each on 16 vCPUs (AMD EPYC, Intel Xeon).", "HSE06 single point, 3 runs (162 atoms): 580 to 706 s each on 16 vCPUs (AMD EPYC)."]}